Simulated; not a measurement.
{"formula": "Cu2Ag2AuZn2", "space_group": "C2/m", "property": "plasma frequency and Fermi velocity", "method": {"name": "r²SCAN", "program": "The DFT code and BoltzTraP2 26.3.1", "known_error": "In our tests on 28 metals, its plasma frequencies missed the measured ones by 13% in the median and were mostly too high, most of all in the magnets Fe and FeSn, at 1.7 and 2.6 times the measured."}, "notes": ["BoltzTraP2 interpolated the bands from 573 irreducible k-points. The sums over the Fermi surface are at 300 K, without spin–orbit coupling. The plasma frequency is Drude's, unscreened. All electrons are taken to have one mean free path λ, which isn't calculated. Correlations that make electrons heavier are left out."], "values": {"plasma_frequency_eV": 8.01, "rms_fermi_velocity_1e5_m_per_s": 12.3, "resistivity_times_mean_free_path_1e-16_ohm_m2": 9.73, "lowest_plasma_frequency_eV": 7.29, "highest_plasma_frequency_eV": 8.82, "resistivity_times_mean_free_path_along_best_axis_1e-16_ohm_m2": 8.16, "resistivity_times_mean_free_path_along_worst_axis_1e-16_ohm_m2": 11.3}, "structure": {"cell": {"a": 8.464, "b": 3.94, "c": 6.28, "beta": 101.29}, "sites": [["Cu", "4i", 0.1425, 0, 0.437], ["Ag", "4i", 0.4168, 0, 0.2864], ["Au", "2a", 0, 0, 0], ["Zn", "4i", 0.2932, 0, 0.8303]], "relaxed_in": "r²SCAN", "starting_structure": "a calculated one from the Alexandria database"}, "ground_state": {"method": "r²SCAN", "program": "dft", "energy_above_hull_meV_per_atom": 62, "magnetic_order": "none"}, "notes_on_the_results": {"notes": ["The plasma frequency is 8.82 eV at 8° from the normal to the bc plane, 7.83 along b and 7.29 at 8° from c, with a root mean square of 8.01. On their own k-mesh, these sums have 0.24 states per eV and atom at the Fermi level.", "The resistivity times λ is 8.16 × 10⁻¹⁶ Ω m² at 8° from the normal to the bc plane, 10.2 along b and 11.3 at 8° from c, with a harmonic mean of 9.73."]}, "run_times": {"this_property": ["r²SCAN single point with band energies, 3 runs (7 atoms, 480 k-points): from 11 s (bands at 218 k-points) to 14 s (bands at 320 k-points) on 16 vCPUs (AMD EPYC), summing to 37 s.", "BoltzTraP2, band interpolation and Boltzmann transport, 2 runs (7 atoms, 5 bands): 9 s (218 irreducible k-points) and 9 s (573 irreducible k-points) on 4 vCPUs (AMD EPYC).", "Together these used 11 vCPU-minutes."]}}